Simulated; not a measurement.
{"formula": "Eu3In2P4", "space_group": "Pnnm", "property": "relaxed structure and ground state", "method": {"name": "vdW-DF2", "program": "VASP 6.6.1", "in_general": "The crystal is relaxed with density functional theory in VASP, a plane-wave PAW code, using vdW-DF2, a nonlocal van der Waals functional, with spin. DFT starts from a learned potential's guess (PET-MAD or PET-OMat) where that lies near the starting structure, and from the starting structure too where the guess goes far. A few collinear magnetic orders are tried wherever a moment survives, and the relaxation keeps the starting symmetry unless such an order lowers it. All this is at 0 K, for perfectly ordered crystals, without zero-point energy, spin–orbit coupling or a Hubbard U. VASP gives the energies, forces and stresses, and our own optimiser moves the atoms and the cell, with the stress corrected for the finite cutoff."}, "caution": "Some of these results are doubtful; see the notes after them.", "structure": {"cell": {"a": 6.843, "b": 16.454, "c": 4.445}, "sites": [["Eu", "2a", 0, 0, 0], ["Eu", "4g", 0.2954, 0.1973, 0], ["In", "4g", 0.1398, 0.4119, 0], ["P", "4g", 0.2343, 0.8289, 0], ["P", "4g", 0.2496, 0.5705, 0]], "relaxed_in": "vdW-DF2", "starting_structure": "a measured one from the Crystallography Open Database", "before_relaxation": {"space_group": "Pnnm", "cell": {"a": 6.699, "b": 16.097, "c": 4.271}, "sites": [["Eu", "2a", 0, 0, 0], ["Eu", "4g", 0.2901, 0.1985, 0], ["In", "4g", 0.1376, 0.4138, 0], ["P", "4g", 0.2395, 0.8324, 0], ["P", "4g", 0.2425, 0.5687, 0]]}}, "values": {"volume_Å3_per_atom": 27.8, "density_g_per_cm3": 5.37, "formation_energy_eV_per_atom": -0.88, "band_gap_eV": 0.0, "magnetic_order": "ferromagnetic", "net_spin_moment_μB_per_formula_unit": 20.84, "largest_atomic_spin_moment_μB": 6.78}, "measured": ["Measured at 90 K: a = 6.699 Å, b = 16.097 Å and c = 4.271 Å (Jiang et al., Inorganic Chemistry, 2005; COD 4309280). The relaxed volume is 8.7% larger. In the measured cell, the relaxed fractional coordinates put every atom within 0.07 Å of its measured place."], "notes_on_the_results": {"notes": ["Relaxed Eu₃In₂P₄: space group Pnnm, 18 atoms in the primitive cell, 27.80 Å³ per atom, 5.37 g/cm³", "Neighbours: Eu1 has 6 P (4 at 3.04 and 2 at 3.24 Å), 4 In at 3.62 Å and 2 Eu at 3.82 Å [EuP₆ octahedron, angles 86 to 94°]. Eu2 has 6 P (5 at 3.06 to 3.25 and 1 at 3.65 Å), 3 In (1 at 3.69 and 2 at 3.70 Å) and 1 Eu at 3.82 Å [EuP₆ octahedron, uneven bonds, angles 80 to 99°]. In has 4 P (1 at 2.68, 1 at 2.72 and 2 at 2.75 Å), 1 In at 3.47 Å and 5 Eu (2 at 3.62, 1 at 3.69 and 2 at 3.70 Å) [InP₄ tetrahedron, angles 100 to 113°]. P1 has 2 In at 2.75 Å (108° apart) and 5 Eu (4 at 3.11 to 3.25 and 1 at 3.65 Å). P2 has 2 In at 2.68 and 2.72 Å (80° apart) and 4 Eu (2 at 3.04 and 2 at 3.06 Å).", "Formation energy: −0.880 eV per atom, from bcc Eu (space group Im-3m, antiferromagnetic in vdW-DF2), tetragonal In (space group I4/mmm) and black P (space group Cmce; measured enthalpies usually start from red P or else from white P, which lies higher).", "Magnetism: undecided, since the lowest states are too close to rank with confidence. One has opposed spins and no net moment, and the results here are for another, which is ferromagnetic, with a net moment of 20.84 μB per formula unit (μ₀M = 0.971 T). The moments within atomic spheres, whose radii are about 0.4 of each atom's shortest bond and so grow with it, are Eu1 6.72, Eu2 6.78, P2 −0.03 μB.", "This is the lowest state found from 17 collinear starts. On the structure relaxed from parallel spins, rougher runs with fewer k-points give the states these energies in meV per Eu, by the share of pairs that are opposed: parallel, 0; none of Eu1–Eu2 at 3.82 Å, 1/3 of Eu2–Eu2 at 4.44 Å and half of Eu1–Eu2 at 5.63 Å, +3.4; 1/4 of Eu1–Eu2 at 3.82 Å, 1/3 of Eu2–Eu2 at 4.44 Å and 1/4 of Eu1–Eu2 at 5.63 Å, +4.2; all of Eu1–Eu2 at 3.82 Å, none of Eu2–Eu2 at 4.44 Å and all of Eu1–Eu2 at 5.63 Å, +10.7. With the full k-points, and relaxed only where that promised a gain, the best other state lies 2.9 meV per Eu higher. The list leaves out further states, from +5.3 up.", "Band gap (vdW-DF2): none, as the valence and conduction bands overlap, by at least 0.56 eV. The density of states at the Fermi level, averaged over about 0.1 eV, is 0.34 per eV per atom. Its spin polarisation is 65%, in favour of the majority spin. But vdW-DF2 puts europium's filled 4f states too high, which often closes a gap, and makes what is said of the two spins unreliable. The electrons here nearly fill whole bands, so the real crystal may well be a semiconductor."], "on_the_method": {"caveats": ["The density of states at the Fermi level, averaged over about 0.1 eV, is 0.34 per eV per atom. Its spin polarisation is 65%, in favour of the majority spin. But vdW-DF2 puts europium's filled 4f states too high, which often closes a gap, and makes what is said of the two spins unreliable."]}}, "run_times": {"this_calculation": ["VASP, vdW-DF2 single point, 22 runs (spin-polarised): from 4.0 min (18 atoms, 12 k-points, light settings) to 74 min (36 atoms, 56 k-points) on 32 vCPUs, summing to 6.8 h.", "The learned potential PET-OMat, finite-difference Hessian to precondition DFT's relaxation (18 atoms): 13 s on 4 vCPUs (Intel Xeon).", "VASP, vdW-DF2 relaxation (18 atoms, 48 k-points, spin-polarised, 4 steps): 54 min on 32 vCPUs (AMD EPYC).", "VASP, vdW-DF2 single point with band energies (18 atoms, 112 k-points, bands at 69 k-points, spin-polarised): 54 min on 32 vCPUs (AMD EPYC).", "Together these used 277 vCPU-hours."]}}